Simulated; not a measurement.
{"formula": "Rh2O3", "space_group": "R-3c", "property": "relaxed structure and ground state", "method": {"name": "r²SCAN", "program": "dft", "in_general": "The crystal is relaxed with density functional theory in a plane-wave PAW code, using r²SCAN, a meta-GGA functional, with spin. DFT starts from a learned potential's guess (PET-MAD or PET-OMat) where that lies near the starting structure, and from the starting structure too where the guess goes far. A few collinear magnetic orders are tried wherever a moment survives, and the relaxation keeps the starting symmetry unless such an order lowers it. All this is at 0 K, for perfectly ordered crystals, without zero-point energy, spin–orbit coupling, a Hubbard U or long-range dispersion forces."}, "structure": {"cell": {"a": 5.139, "c": 13.879}, "sites": [["Rh", "12c", 0, 0, 0.151], ["O", "18e", 0.2998, 0, 0.25]], "relaxed_in": "r²SCAN", "starting_structure": "a calculated one from the Materials Project", "before_relaxation": {"space_group": "R-3c", "cell": {"a": 5.143, "c": 13.887}, "sites": [["Rh", "12c", 0, 0, 0.1508], ["O", "18e", 0.2999, 0, 0.25]]}}, "values": {"volume_Å3_per_atom": 10.58, "density_g_per_cm3": 7.97, "formation_energy_eV_per_atom": -0.887, "cohesive_energy_eV_per_atom": 4.77, "band_gap_eV": 0.98, "least_direct_gap_eV": 1.2, "magnetic_order": "none"}, "notes_on_the_results": {"notes": ["Relaxed Rh₂O₃: space group R-3c, 10 atoms in the primitive cell, 10.58 Å³ per atom, 7.97 g/cm³", "Neighbours: Rh has 6 O (3 at 2.03 and 3 at 2.06 Å) [RhO₆ octahedron, angles 81 to 100°]. O has 4 Rh (2 at 2.03 and 2 at 2.06 Å). The shortest Rh–Rh distance is 2.75 Å.", "Formation energy: −0.887 eV per atom, from fcc Rh (space group Fm-3m) and O₂ molecules.", "Cohesive energy: 4.77 eV per atom, from free atoms. The elements' own are Rh 5.44, O 2.84. The calculated values leave out spin–orbit coupling, which lowers the cohesive energy of this crystal by 0.08 eV per atom, to 4.69. That estimate has only the changes in the elements' own cohesive energies.", "Magnetism: no moments survive from a start with parallel spins.", "Band gap (r²SCAN): 0.98 eV, indirect, from Γ to the zone-boundary point k = (0, 0.5, 1). The least direct gap is 1.20 eV, at a point near k = (0, 0.22, 0.27). Here k is in the reciprocal axes of the conventional cell."]}, "run_times": {"this_calculation": ["r²SCAN single point, 3 runs (10 atoms): from 7 s (432 k-points) to 13 s (108 k-points, spin-polarised) on 4 vCPUs (Intel Xeon), summing to 28 s.", "r²SCAN relaxation (10 atoms, 6×6×6 k-mesh, 4 steps): 14 s on 4 vCPUs (AMD EPYC).", "r²SCAN single point with band energies, 3 runs (10 atoms, 6×6×6 k-mesh): from 5 s (bands at 11 k-points) to 12 s (bands at 162 k-points) on 4 vCPUs (Intel Xeon), summing to 23 s.", "Together these used 4.3 vCPU-minutes."]}}